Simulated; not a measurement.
{"material": "amorphous Ho₂O₃ on Ge₇Sn", "family": "amorphous insulators on silicon, germanium and other cubic channels", "design": {"channel": "Ge7Sn", "host": "Ho", "guest": null, "share": 0.3, "nitrogen": 0}, "what": "one periodic stack of partly crystallised Ho₂O₃ and Ge₇Sn(001), with two interfaces", "formula": "Ho50Sn12Ge76O91", "method": "A stack is periodic, with two abrupt interfaces on Ge₇Sn(001), and has no native oxide, interlayer, hydrogen or fixed charge. The insulator has just enough extra anions to take the electrons of the faces' cut bonds. The channel is an unstrained, ordered cell of eight atoms, and not a random alloy. The insulator was melted and quenched between the faces by the learned potential PET-MAD, with every mass set to 25 u, under restraints that keep the channel whole, its back bonds free of anions, the anions apart and the film unpolarised. Then r²SCAN relaxed it for up to about eight steps at one k-point, with the channel's inner planes held, and lined up the two sides by the potentials at their atoms. The insulator's edges are medians over 6 cells of the glass alone, which PET-MAD quenched and r²SCAN relaxed. They are from PBE0 with 1/ε∞ of exact exchange, in one snapshot of PET-MAD's zero-point and 300 K vibrations. The channel's edges are HSE06's at r²SCAN's lattice, with the valence edge raised as spin–orbit coupling raises r²SCAN's. The code is our DFT code, but for the channel's lattice and spin–orbit shift and the glass's ε∞, which are VASP's.", "check_against_measurements": {"summary": "This method failed its check, against internal photoemission from one group on 12 channels and photoemission from seven groups on silicon. Between channels, a change in the insulator's conduction edge over the channel's valence edge was 0.68 eV off (root mean square), where 0.5 was allowed and predicting no change gives 0.70. A change of insulator was 0.69 eV off for electrons, against 0.64, and 0.87 for holes, against 0.92. Without silica, both were about twice as far off as predicting no change. Against internal photoemission, the conduction edges of insulators other than silica lay 0.5 eV too low on silicon, on average, and 0.5 eV too high on germanium. Barriers for holes were 0.7 eV too high on average, and Al₂O₃'s and HfO₂'s on silicon 0.9 to 2.3 eV too high. Nine of the alloy channels weren't compared, SiGe among them. The channel's gap, which the barrier for electrons subtracts, is unchecked, as are the density, the permittivity and the bonds.", "properties": {}}, "known_limit": "Where our DFT code holds a lanthanide's 4f shell in the core, it uses pslibrary's PAW files with an added f projector. That projector was set by agreement with VASP, so a repeat in VASP isn't wholly independent.", "caveats": ["The potential feels no long-range field, and it sets where the ions near the interface end up, and so the interface's dipole. Melting eight pairs again in r²SCAN moved their mean barriers by up to 0.7 eV, and the standard errors leave that out.", "A stack has a gap if r²SCAN gives it over 0.3 eV at its one k-point. The others are averaged in, and the mean is unsound if they are the majority.", "The learned potential treated Ho as Y. DFT has Ho with its 4f shell in the core, so the edges leave out any 4f levels.", "By our own rule, a cell is partly crystallised if its cations' strongest Bragg peak is over half a perfect crystal's. Glassy ones have 0.15 to 0.4 of it, and some lie between.", "The hybrid's gaps of these glasses can miss those of real films by about 2 eV either way. Silica's is 9.9 eV against a measured 8.9 (Afanas'ev and Stesmans, 2000)."], "caution": "Some of these results are doubtful; see the notes after them.", "this_stack": {"electron_barrier_ev": 2.698, "hole_barrier_ev": 2.527, "r2scan_gap_at_one_k_point_ev": 0.415}, "mean_of_all_stacks": {"electron_barrier_ev": 2.734, "hole_barrier_ev": 2.49, "percent_with_a_gap": 100.0}, "partly_crystallised": true, "strongest_bragg_peak_of_the_cations": 0.642, "mean_atom_of_the_channel_faces": {"bonds_to_insulator_anions": 2.062, "bonds_to_insulator_cations": 0.0, "bonds_along_the_face": 0.0, "share_with_under_four_bonds": 0.0}, "largest_force_left_ev_angstrom": 0.11, "quench_ps": 13.8, "structure_from_learned_potential": {"lattice_angstrom": [[11.592, 0.0, 0.0], [0.0, 11.592, 0.0], [0.0, 0.0, 32.423]], "sites_fractional": [["Ge", 0.9605, 0.9732, 0.4543], ["Ge", 0.256, 0.2625, 0.4458], ["Ge", 0.0285, 0.5145, 0.4467], ["Ge", 0.2225, 0.7288, 0.455], ["Ge", 0.4897, 0.0813, 0.4875], ["Ge", 0.7205, 0.2335, 0.4557], ["Ge", 0.4727, 0.4551, 0.4509], ["Ge", 0.7388, 0.7703, 0.4459], ["Ge", 0.1324, 0.3805, 0.4], ["Sn", 0.3915, 0.1014, 0.4115], ["Ge", 0.1151, 0.8717, 0.4099], ["Sn", 0.3745, 0.6226, 0.4066], ["Ge", 0.6175, 0.3618, 0.4051], ["Sn", 0.8621, 0.1218, 0.4046], ["Ge", 0.5986, 0.8995, 0.4065], ["Sn", 0.8673, 0.6233, 0.4037], ["Ge", 0.0014, 0.2537, 0.3595], ["Ge", 0.2444, 0.9901, 0.3624], ["Ge", 0.0021, 0.7523, 0.3589], ["Ge", 0.2503, 0.5006, 0.356], ["Ge", 0.4979, 0.2435, 0.3593], ["Ge", 0.7387, 0.9897, 0.3574], ["Ge", 0.5062, 0.7558, 0.3596], ["Ge", 0.74, 0.4891, 0.359], ["Ge", 0.125, 0.125, 0.3143], ["Ge", 0.375, 0.375, 0.3143], ["Ge", 0.125, 0.625, 0.3143], ["Ge", 0.375, 0.875, 0.3143], ["Ge", 0.625, 0.125, 0.3143], ["Ge", 0.875, 0.375, 0.3143], ["Ge", 0.625, 0.625, 0.3143], ["Ge", 0.875, 0.875, 0.3143], ["Ge", 0.0041, 0.9959, 0.2711], ["Ge", 0.2459, 0.2541, 0.2711], ["Ge", 0.0041, 0.4959, 0.2711], ["Ge", 0.2459, 0.7541, 0.2711], ["Ge", 0.5041, 0.9959, 0.2711], ["Ge", 0.7459, 0.2541, 0.2711], ["Ge", 0.5041, 0.4959, 0.2711], ["Ge", 0.7459, 0.7541, 0.2711], ["Ge", 0.125, 0.375, 0.2249], ["Sn", 0.375, 0.125, 0.2249], ["Ge", 0.125, 0.875, 0.2249], ["Sn", 0.375, 0.625, 0.2249], ["Ge", 0.625, 0.375, 0.2249], ["Sn", 0.875, 0.125, 0.2249], ["Ge", 0.625, 0.875, 0.2249], ["Sn", 0.875, 0.625, 0.2249], ["Ge", 0.0041, 0.2541, 0.1788], ["Ge", 0.2459, 0.9959, 0.1788], ["Ge", 0.0041, 0.7541, 0.1788], ["Ge", 0.2459, 0.4959, 0.1788], ["Ge", 0.5041, 0.2541, 0.1788], ["Ge", 0.7459, 0.9959, 0.1788], ["Ge", 0.5041, 0.7541, 0.1788], ["Ge", 0.7459, 0.4959, 0.1788], ["Ge", 0.125, 0.125, 0.1356], ["Ge", 0.375, 0.375, 0.1356], ["Ge", 0.125, 0.625, 0.1356], ["Ge", 0.375, 0.875, 0.1356], ["Ge", 0.625, 0.125, 0.1356], ["Ge", 0.875, 0.375, 0.1356], ["Ge", 0.625, 0.625, 0.1356], ["Ge", 0.875, 0.875, 0.1356], ["Ge", 0.0155, 0.9871, 0.0907], ["Ge", 0.2388, 0.2646, 0.0908], ["Ge", 0.9986, 0.5085, 0.0903], ["Ge", 0.2569, 0.7478, 0.089], ["Ge", 0.5008, 0.0001, 0.0948], ["Ge", 0.7514, 0.251, 0.0953], ["Ge", 0.5051, 0.4988, 0.0893], ["Ge", 0.7497, 0.7531, 0.0898], ["Ge", 0.1204, 0.3928, 0.0435], ["Sn", 0.3915, 0.1492, 0.0503], ["Ge", 0.152, 0.8816, 0.0421], ["Sn", 0.3851, 0.6266, 0.0361], ["Ge", 0.6498, 0.3848, 0.0506], ["Sn", 0.8827, 0.1239, 0.0503], ["Ge", 0.6177, 0.8788, 0.0501], ["Sn", 0.9004, 0.6558, 0.0379], ["Ge", 0.9795, 0.2765, 0.0037], ["Ge", 0.2926, 0.0071, 0.0013], ["Ge", 0.0619, 0.7712, 0.9833], ["Ge", 0.2211, 0.5236, 0.9917], ["Ge", 0.55, 0.2517, 0.0052], ["Ge", 0.7274, 0.0143, 0.008], ["Ge", 0.4933, 0.7971, 0.9936], ["Ge", 0.7756, 0.495, 0.0027], ["O", 0.3848, 0.0968, 0.673], ["Ho", 0.849, 0.5326, 0.6111], ["O", 0.1827, 0.6547, 0.6863], ["O", 0.4379, 0.6243, 0.8927], ["Ho", 0.4886, 0.7163, 0.6544], ["O", 0.2484, 0.0915, 0.9592], ["Ho", 0.0315, 0.7854, 0.8722], ["O", 0.2955, 0.7703, 0.502], ["O", 0.4945, 0.7376, 0.8053], ["Ho", 0.8577, 0.7662, 0.5336], ["O", 0.7046, 0.1307, 0.897], ["Ho", 0.0497, 0.7572, 0.6311], ["O", 0.9378, 0.392, 0.6378], ["O", 0.9533, 0.1778, 0.5738], ["O", 0.1597, 0.0004, 0.5719], ["O", 0.9815, 0.0399, 0.5025], ["Ho", 0.7776, 0.6054, 0.7095], ["O", 0.8693, 0.6896, 0.6515], ["O", 0.4632, 0.1392, 0.8973], ["Ho", 0.0883, 0.5432, 0.546], ["O", 0.6972, 0.8857, 0.8835], ["Ho", 0.5739, 0.0845, 0.6681], ["Ho", 0.77, 0.869, 0.6539], ["O", 0.9595, 0.6185, 0.7369], ["O", 0.5099, 0.6908, 0.5846], ["Ho", 0.0599, 0.5051, 0.684], ["Ho", 0.3251, 0.5699, 0.7265], ["Ho", 0.5717, 0.8158, 0.7463], ["O", 0.4976, 0.3359, 0.9645], ["Ho", 0.0689, 0.3022, 0.8516], ["O", 0.4079, 0.9217, 0.9784], ["O", 0.9545, 0.4162, 0.8126], ["Ho", 0.2768, 0.5418, 0.8877], ["Ho", 0.5962, 0.2517, 0.8558], ["O", 0.7608, 0.8701, 0.5762], ["Ho", 0.6085, 0.5625, 0.8015], ["O", 0.6964, 0.3669, 0.9026], ["Ho", 0.9762, 0.9935, 0.5732], ["O", 0.1705, 0.2305, 0.4888], ["O", 0.8817, 0.5851, 0.5452], ["O", 0.1997, 0.4423, 0.8374], ["Ho", 0.3488, 0.2676, 0.926], ["O", 0.1131, 0.6279, 0.474], ["O", 0.9444, 0.9242, 0.637], ["O", 0.9068, 0.6807, 0.9081], ["O", 0.9555, 0.1426, 0.8759], ["Ho", 0.4129, 0.6252, 0.5311], ["O", 0.0012, 0.1944, 0.9588], ["O", 0.237, 0.6849, 0.7731], ["Ho", 0.3342, 0.0673, 0.8513], ["Ho", 0.5472, 0.7648, 0.871], ["Ho", 0.3669, 0.0967, 0.7437], ["O", 0.4247, 0.1853, 0.8081], ["O", 0.2571, 0.4424, 0.9473], ["O", 0.1767, 0.0776, 0.7257], ["O", 0.858, 0.3674, 0.9837], ["O", 0.1727, 0.3551, 0.6708], ["Ho", 0.3483, 0.2887, 0.6548], ["Ho", 0.5683, 0.874, 0.571], ["O", 0.702, 0.2499, 0.7285], ["Ho", 0.8561, 0.5291, 0.8663], ["O", 0.2924, 0.9526, 0.7856], ["Ho", 0.2665, 0.0143, 0.6281], ["O", 0.4082, 0.3748, 0.5952], ["O", 0.7981, 0.3147, 0.4924], ["O", 0.0183, 0.7955, 0.5646], ["O", 0.6438, 0.7343, 0.6878], ["Ho", 0.0953, 0.2562, 0.7295], ["O", 0.0547, 0.8775, 0.7498], ["O", 0.7159, 0.7062, 0.7705], ["O", 0.6981, 0.571, 0.9642], ["O", 0.4077, 0.7653, 0.7124], ["O", 0.4278, 0.909, 0.8679], ["O", 0.2761, 0.5184, 0.5392], ["Ho", 0.7519, 0.0707, 0.7463], ["O", 0.6244, 0.1213, 0.9844], ["O", 0.935, 0.3648, 0.7226], ["O", 0.7599, 0.9357, 0.9634], ["O", 0.0022, 0.1751, 0.671], ["O", 0.1593, 0.9611, 0.8592], ["O", 0.1642, 0.2143, 0.7963], ["O", 0.8599, 0.8574, 0.4699], ["Ho", 0.2168, 0.8208, 0.7229], ["O", 0.5825, 0.9139, 0.6366], ["Ho", 0.2965, 0.3135, 0.5464], ["O", 0.6838, 0.401, 0.8241], ["O", 0.0528, 0.8666, 0.9405], ["Ho", 0.3241, 0.3466, 0.7948], ["O", 0.4323, 0.3823, 0.8794], ["O", 0.3826, 0.285, 0.7282], ["O", 0.3806, 0.9149, 0.5872], ["O", 0.1079, 0.3571, 0.5572], ["O", 0.6755, 0.617, 0.8731], ["O", 0.6963, 0.4794, 0.7493], ["O", 0.8177, 0.8968, 0.724], ["Ho", 0.7593, 0.7571, 0.934], ["Ho", 0.0898, 0.0224, 0.7931], ["Ho", 0.9, 0.7803, 0.7738], ["O", 0.554, 0.2785, 0.6572], ["O", 0.1476, 0.6459, 0.967], ["Ho", 0.9924, 0.2529, 0.5146], ["O", 0.5041, 0.9431, 0.5103], ["O", 0.7306, 0.1481, 0.8103], ["O", 0.7213, 0.4688, 0.6628], ["O", 0.9564, 0.6616, 0.8261], ["Ho", 0.0712, 0.2703, 0.6169], ["O", 0.1865, 0.4468, 0.7476], ["O", 0.5365, 0.5074, 0.4975], ["Ho", 0.5679, 0.437, 0.6192], ["O", 0.2106, 0.1972, 0.8859], ["O", 0.992, 0.442, 0.4919], ["O", 0.5603, 0.0083, 0.7332], ["O", 0.9358, 0.909, 0.8257], ["Ho", 0.3104, 0.7952, 0.8234], ["O", 0.7098, 0.6924, 0.4926], ["O", 0.6988, 0.4624, 0.5732], ["Ho", 0.2959, 0.9533, 0.5317], ["Ho", 0.56, 0.3795, 0.7187], ["Ho", 0.7394, 0.4949, 0.5121], ["Ho", 0.0987, 0.0645, 0.9165], ["Ho", 1.0, 0.0028, 0.6968], ["O", 0.0536, 0.5752, 0.6122], ["O", 0.6228, 0.1561, 0.4891], ["O", 0.1901, 0.6915, 0.861], ["Ho", 0.8089, 0.3383, 0.7781], ["O", 0.3645, 0.3564, 0.4719], ["O", 0.3806, 0.1335, 0.5212], ["O", 0.464, 0.526, 0.6744], ["O", 0.2504, 0.1992, 0.6072], ["O", 0.9437, 0.1169, 0.7552], ["Ho", 0.8105, 0.0308, 0.8541], ["O", 0.1607, 0.8945, 0.6638], ["O", 0.4529, 0.4827, 0.7706], ["O", 0.9537, 0.3928, 0.8957], ["Ho", 0.8428, 0.2632, 0.9201], ["Ho", 0.8311, 0.2754, 0.6754], ["Ho", 0.5805, 0.0071, 0.9225], ["O", 0.5664, 0.7924, 0.9455], ["Ho", 0.0848, 0.5556, 0.7921], ["Ho", 0.5688, 0.4906, 0.9168], ["O", 0.7624, 0.0788, 0.6741]]}, "structure_after_r2scan": {"lattice_angstrom": [[11.592, 0.0, 0.0], [0.0, 11.592, 0.0], [0.0, 0.0, 32.423]], "sites_fractional": [["Ge", 0.9519, 0.9739, 0.4542], ["Ge", 0.2454, 0.2694, 0.4455], ["Ge", 0.0233, 0.5186, 0.4461], ["Ge", 0.2173, 0.7321, 0.4539], ["Ge", 0.4824, 0.0868, 0.487], ["Ge", 0.7137, 0.24, 0.4552], ["Ge", 0.4628, 0.4601, 0.4504], ["Ge", 0.7351, 0.7718, 0.4451], ["Ge", 0.1261, 0.3852, 0.3989], ["Sn", 0.3806, 0.1118, 0.4123], ["Ge", 0.1098, 0.8753, 0.41], ["Sn", 0.3692, 0.627, 0.406], ["Ge", 0.61, 0.3661, 0.4051], ["Sn", 0.855, 0.1233, 0.4051], ["Ge", 0.5961, 0.9005, 0.4058], ["Sn", 0.8636, 0.6271, 0.4034], ["Ge", 0.9986, 0.2524, 0.3592], ["Ge", 0.244, 0.9914, 0.362], ["Ge", 0.0018, 0.7526, 0.3584], ["Ge", 0.2492, 0.5005, 0.3552], ["Ge", 0.4957, 0.2434, 0.3588], ["Ge", 0.737, 0.9882, 0.3567], ["Ge", 0.5068, 0.7558, 0.3587], ["Ge", 0.7386, 0.4895, 0.3586], ["Ge", 0.125, 0.125, 0.3143], ["Ge", 0.375, 0.375, 0.3143], ["Ge", 0.125, 0.625, 0.3143], ["Ge", 0.375, 0.875, 0.3143], ["Ge", 0.625, 0.125, 0.3143], ["Ge", 0.875, 0.375, 0.3143], ["Ge", 0.625, 0.625, 0.3143], ["Ge", 0.875, 0.875, 0.3143], ["Ge", 0.0041, 0.9959, 0.2711], ["Ge", 0.2459, 0.2541, 0.2711], ["Ge", 0.0041, 0.4959, 0.2711], ["Ge", 0.2459, 0.7541, 0.2711], ["Ge", 0.5041, 0.9959, 0.2711], ["Ge", 0.7459, 0.2541, 0.2711], ["Ge", 0.5041, 0.4959, 0.2711], ["Ge", 0.7459, 0.7541, 0.2711], ["Ge", 0.125, 0.375, 0.2249], ["Sn", 0.375, 0.125, 0.2249], ["Ge", 0.125, 0.875, 0.2249], ["Sn", 0.375, 0.625, 0.2249], ["Ge", 0.625, 0.375, 0.2249], ["Sn", 0.875, 0.125, 0.2249], ["Ge", 0.625, 0.875, 0.2249], ["Sn", 0.875, 0.625, 0.2249], ["Ge", 0.0041, 0.2541, 0.1788], ["Ge", 0.2459, 0.9959, 0.1788], ["Ge", 0.0041, 0.7541, 0.1788], ["Ge", 0.2459, 0.4959, 0.1788], ["Ge", 0.5041, 0.2541, 0.1788], ["Ge", 0.7459, 0.9959, 0.1788], ["Ge", 0.5041, 0.7541, 0.1788], ["Ge", 0.7459, 0.4959, 0.1788], ["Ge", 0.125, 0.125, 0.1356], ["Ge", 0.375, 0.375, 0.1356], ["Ge", 0.125, 0.625, 0.1356], ["Ge", 0.375, 0.875, 0.1356], ["Ge", 0.625, 0.125, 0.1356], ["Ge", 0.875, 0.375, 0.1356], ["Ge", 0.625, 0.625, 0.1356], ["Ge", 0.875, 0.875, 0.1356], ["Ge", 0.0133, 0.9891, 0.0902], ["Ge", 0.2389, 0.2643, 0.0906], ["Ge", 0.9995, 0.5088, 0.0895], ["Ge", 0.2547, 0.7491, 0.0886], ["Ge", 0.4995, 0.9997, 0.0944], ["Ge", 0.7515, 0.2501, 0.095], ["Ge", 0.5043, 0.4981, 0.0893], ["Ge", 0.749, 0.7529, 0.0896], ["Ge", 0.1201, 0.3923, 0.0419], ["Sn", 0.3875, 0.146, 0.0491], ["Ge", 0.15, 0.883, 0.0411], ["Sn", 0.3828, 0.6269, 0.0351], ["Ge", 0.6458, 0.381, 0.05], ["Sn", 0.8782, 0.1215, 0.0479], ["Ge", 0.616, 0.8775, 0.0494], ["Sn", 0.8966, 0.6536, 0.0364], ["Ge", 0.9765, 0.2757, 0.0029], ["Ge", 0.2914, 0.0062, 0.9988], ["Ge", 0.0581, 0.7714, 0.983], ["Ge", 0.2211, 0.5233, 0.9895], ["Ge", 0.5446, 0.2486, 0.0044], ["Ge", 0.7222, 0.0106, 0.0059], ["Ge", 0.4918, 0.7964, 0.9919], ["Ge", 0.7714, 0.4918, 0.0023], ["O", 0.3712, 0.0894, 0.6706], ["Ho", 0.8344, 0.5292, 0.6111], ["O", 0.1715, 0.6476, 0.6848], ["O", 0.4387, 0.6138, 0.8789], ["Ho", 0.4778, 0.7057, 0.6541], ["O", 0.2462, 0.0857, 0.9558], ["Ho", 0.0278, 0.784, 0.8702], ["O", 0.29, 0.7739, 0.5009], ["O", 0.4923, 0.738, 0.8012], ["Ho", 0.8432, 0.7595, 0.5341], ["O", 0.7026, 0.1316, 0.8966], ["Ho", 0.0333, 0.7533, 0.6302], ["O", 0.9245, 0.3896, 0.6373], ["O", 0.9451, 0.1728, 0.5722], ["O", 0.1505, 0.9921, 0.5697], ["O", 0.9748, 0.0419, 0.5018], ["Ho", 0.7662, 0.5927, 0.7098], ["O", 0.8573, 0.683, 0.6519], ["O", 0.4593, 0.134, 0.8943], ["Ho", 0.0761, 0.5393, 0.546], ["O", 0.6875, 0.8904, 0.8807], ["Ho", 0.5597, 0.0758, 0.6679], ["Ho", 0.756, 0.8611, 0.6532], ["O", 0.9475, 0.6116, 0.7361], ["O", 0.4884, 0.6925, 0.5835], ["Ho", 0.0492, 0.5004, 0.6815], ["Ho", 0.3125, 0.5636, 0.7243], ["Ho", 0.5756, 0.8111, 0.7427], ["O", 0.49, 0.33, 0.9636], ["Ho", 0.0593, 0.3003, 0.8495], ["O", 0.4089, 0.9221, 0.977], ["O", 0.9441, 0.4143, 0.8106], ["Ho", 0.2746, 0.5373, 0.8822], ["Ho", 0.5963, 0.2575, 0.8597], ["O", 0.7427, 0.8499, 0.5783], ["Ho", 0.589, 0.5559, 0.7991], ["O", 0.6882, 0.3639, 0.905], ["Ho", 0.9704, 0.9895, 0.5713], ["O", 0.1602, 0.2342, 0.4884], ["O", 0.8681, 0.5787, 0.5449], ["O", 0.1921, 0.4362, 0.8344], ["Ho", 0.3472, 0.2653, 0.9228], ["O", 0.1099, 0.6302, 0.473], ["O", 0.9295, 0.9196, 0.6357], ["O", 0.9041, 0.6803, 0.9055], ["O", 0.9479, 0.143, 0.8756], ["Ho", 0.3969, 0.6253, 0.5303], ["O", 0.9994, 0.1972, 0.9573], ["O", 0.2256, 0.6749, 0.7705], ["Ho", 0.3232, 0.0604, 0.8507], ["Ho", 0.5418, 0.7675, 0.8668], ["Ho", 0.3525, 0.0851, 0.7412], ["O", 0.39, 0.1708, 0.8027], ["O", 0.2594, 0.4489, 0.9436], ["O", 0.1612, 0.075, 0.723], ["O", 0.8558, 0.3663, 0.9826], ["O", 0.1579, 0.3492, 0.6692], ["Ho", 0.333, 0.2787, 0.6536], ["Ho", 0.5531, 0.8693, 0.5717], ["O", 0.6886, 0.2451, 0.7278], ["Ho", 0.8495, 0.5296, 0.863], ["O", 0.2705, 0.9384, 0.7811], ["Ho", 0.2537, 0.0087, 0.6263], ["O", 0.3937, 0.366, 0.5957], ["O", 0.7923, 0.3216, 0.4919], ["O", 0.0028, 0.7905, 0.5644], ["O", 0.6343, 0.7191, 0.6858], ["Ho", 0.0766, 0.2517, 0.7275], ["O", 0.0363, 0.8708, 0.7454], ["O", 0.7074, 0.6876, 0.7696], ["O", 0.6934, 0.5663, 0.9636], ["O", 0.3975, 0.7566, 0.7108], ["O", 0.4131, 0.8999, 0.8631], ["O", 0.2626, 0.5161, 0.5405], ["Ho", 0.7392, 0.0676, 0.7451], ["O", 0.621, 0.1197, 0.983], ["O", 0.9166, 0.3588, 0.7222], ["O", 0.746, 0.9307, 0.9609], ["O", 0.9858, 0.1736, 0.6697], ["O", 0.1468, 0.9647, 0.8577], ["O", 0.1364, 0.2122, 0.7932], ["O", 0.8543, 0.8571, 0.4712], ["Ho", 0.2026, 0.8116, 0.7212], ["O", 0.5705, 0.9057, 0.6372], ["Ho", 0.2816, 0.3121, 0.5467], ["O", 0.6843, 0.414, 0.8273], ["O", 0.0504, 0.8637, 0.9394], ["Ho", 0.3045, 0.3356, 0.7888], ["O", 0.4382, 0.3751, 0.8791], ["O", 0.3687, 0.2756, 0.7253], ["O", 0.3712, 0.921, 0.5856], ["O", 0.0942, 0.3555, 0.5572], ["O", 0.6768, 0.6261, 0.8787], ["O", 0.6768, 0.469, 0.7488], ["O", 0.7711, 0.8825, 0.7289], ["Ho", 0.7503, 0.747, 0.9293], ["Ho", 0.0776, 0.0158, 0.7899], ["Ho", 0.8867, 0.7751, 0.7728], ["O", 0.5401, 0.2687, 0.6562], ["O", 0.1421, 0.6454, 0.9681], ["Ho", 0.9837, 0.2529, 0.5138], ["O", 0.499, 0.9504, 0.5116], ["O", 0.7261, 0.1564, 0.8099], ["O", 0.7088, 0.4554, 0.6628], ["O", 0.9518, 0.6607, 0.8242], ["Ho", 0.0561, 0.2671, 0.6161], ["O", 0.1726, 0.4394, 0.7446], ["O", 0.5237, 0.5111, 0.4978], ["Ho", 0.5536, 0.4266, 0.6194], ["O", 0.2045, 0.1969, 0.884], ["O", 0.9939, 0.4408, 0.4907], ["O", 0.5429, 0.0056, 0.7316], ["O", 0.9267, 0.9064, 0.8238], ["Ho", 0.3072, 0.7858, 0.8189], ["O", 0.704, 0.6876, 0.4902], ["O", 0.6814, 0.4654, 0.5739], ["Ho", 0.2913, 0.9586, 0.5299], ["Ho", 0.5453, 0.3702, 0.7167], ["Ho", 0.7224, 0.4946, 0.5128], ["Ho", 0.093, 0.065, 0.9144], ["Ho", 0.9945, 0.0018, 0.6937], ["O", 0.0389, 0.5713, 0.6118], ["O", 0.6153, 0.1642, 0.4886], ["O", 0.1875, 0.6902, 0.8596], ["Ho", 0.7929, 0.3368, 0.7781], ["O", 0.3543, 0.3626, 0.4711], ["O", 0.3709, 0.139, 0.5205], ["O", 0.4538, 0.5181, 0.6729], ["O", 0.2327, 0.193, 0.6059], ["O", 0.9292, 0.1016, 0.7516], ["Ho", 0.8057, 0.0343, 0.8523], ["O", 0.1482, 0.889, 0.6619], ["O", 0.4374, 0.4724, 0.7685], ["O", 0.9434, 0.3928, 0.893], ["Ho", 0.8403, 0.2637, 0.9199], ["Ho", 0.8163, 0.273, 0.6749], ["Ho", 0.5812, 0.0072, 0.9215], ["O", 0.5555, 0.7818, 0.9426], ["Ho", 0.0714, 0.5495, 0.7888], ["Ho", 0.5663, 0.4952, 0.9148], ["O", 0.7492, 0.0686, 0.675]]}, "definitions": "The barrier for holes is the channel's valence edge less the insulator's, and that for electrons is the insulator's conduction edge less the channel's. By our own rule, the glass's valence edge passes over one filled level for every 20 anions, which in oxides usually puts it 0.2 to 0.7 eV under the highest, and with nitrogen can put it further. Its conduction edge passes over up to as many empty levels that are spread over fewer than ten atoms.", "notes_on_the_results": {"caveats": ["The channel has next to no gap in this calculation, and any that the real one has would lower the barrier for electrons."]}, "run_times": ["r²SCAN and HSE06 on the channel's crystal in our DFT code (8 atoms): 55 s on 16 vCPUs (Intel Xeon).", "melt, quench and vibrations of the glass with PET-MAD, 6 runs (95 atoms): 888 to 1,069 s each on 4 vCPUs (Intel Xeon).", "r²SCAN relaxation of the glass in our DFT code, 6 runs (95 atoms): 86 to 418 s each on 16 vCPUs (AMD EPYC).", "levels of the glass in our DFT code, once with HSE06 and twice with dielectric-dependent PBE0, 6 runs (95 atoms): 182 to 625 s each on 16 vCPUs (AMD EPYC, Intel Xeon).", "melt and quench of the insulator on the channel with PET-MAD, 10 runs (229 atoms): 787 to 1,565 s each on 16 vCPUs (AMD EPYC, Intel Xeon).", "r²SCAN relaxation of the stack in our DFT code, 10 runs (229 atoms): 390 to 1,301 s each on 16 vCPUs (AMD EPYC, Intel Xeon)."]}